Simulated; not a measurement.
{"formula": "MgAl2S4", "space_group": "R-3m", "property": "band gap under pressure", "method": {"name": "r²SCAN+rVV10, from cells of slightly less and more volume with the shape and atoms relaxed, at 0 K", "program": "dft", "known_error": "In our tests of r²SCAN on nine mostly stiff crystals without moments, the gap's dE/d ln V was on average 1.0 eV from the measured one and its dE/dP 7 meV per GPa, though a soft crystal's error per GPa can be many times that."}, "notes": ["Its molecules, chains or layers are only weakly bound to one another, so the modulus, and any slope per GPa, is rough.", "The remaining notes are on the crystal's structure and ground state.", "The gap in r²SCAN+rVV10 is typically 20 to 30% too narrow, by our tests."], "caution": "Some of these results are doubtful; see the notes after them.", "structure": {"cell": {"a": 3.685, "c": 36.643}, "sites": [["Mg", "3a", 0, 0, 0], ["Al", "6c", 0, 0, 0.2369], ["S", "6c", 0, 0, 0.1224], ["S", "6c", 0, 0, 0.2957]], "relaxed_in": "r²SCAN+rVV10", "starting_structure": "a calculated one from the Materials Project"}, "values": {"gap_slope_with_pressure_meV_per_GPa": -24.1, "gap_slope_with_log_volume_eV": 0.91, "least_direct_gap_slope_with_log_volume_eV": null, "hydrostatic_bulk_modulus_GPa": 37.9}, "ground_state": {"method": "r²SCAN+rVV10", "program": "dft", "energy_above_hull_meV_per_atom": 38, "band_gap_eV": 2.45, "magnetic_order": "none"}, "notes_on_the_results": {"notes": ["With 2% less and more volume (steps of 0.02 in ln V), and the shape and atoms relaxed, the pressure changes by +0.87 and −0.64 GPa, which is a bulk modulus of 37.9 GPa. Each 1% of volume changes a by 0.18% and c by 0.65%.", "The r²SCAN+rVV10 gap changes by −17 meV when squeezed and by +20 meV when stretched, so dE/d ln V is 0.91 eV and dE/dP is −24.1 meV per GPa.", "The least direct gap changes by +68 meV when squeezed and by −59 meV when stretched. Those make no single slope. The squeezed side alone gives a dE/d ln V of −3.38 eV and the stretched side −2.93, and neither counts as a result.", "A slope of under 1 eV in the volume is within the method's error, so even its sign is unsure.", "The remaining notes are on the crystal's structure and ground state.", "The crystal lies 38 meV per atom above another structure of this formula, a measured one (COD 1536643) in space group Pnma."]}, "run_times": {"this_property": ["r²SCAN+rVV10 relaxation in a fixed cell, 6 runs (7 atoms, 256 k-points): from 4 s (1 step) to 10 s (4 steps) on 16 vCPUs, summing to 47 s.", "r²SCAN+rVV10 relaxation in a fixed cell (7 atoms, 256 k-points, 5 steps): 3 s on one H100 GPU.", "r²SCAN+rVV10 single point with band energies, 3 runs (7 atoms, 100 k-points, bands at 20 k-points): 5 to 7 s each on 4 vCPUs (AMD EPYC), summing to 19 s.", "Together these used 14 vCPU-minutes and 3 s of an H100."]}}